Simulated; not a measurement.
{"material": "amorphous SiO₂/largely crystalline HfO₂ with an oxide layer of 75% Ti and 25% Ge", "family": "dipole layers between amorphous silica and largely crystalline hafnia", "design": {"dopant": "Ti", "codopant": "Ge", "share": 25}, "added_cations_1e14_per_cm2": {"Ge": 1.81, "Ti": 5.44}, "method": "Learned potentials made this structure. NEP89 quenched the two films, and PET-MAD relaxed them, and then, with every mass set to 25 u, melted the middle of the stack at 5000 K, held it at 3200 K for 4.5 ps, cooled it to 1400 K in 9 ps and then to 100 K, and relaxed it. r²SCAN at 500 eV (PAW, Γ point, dipole correction) then relaxed it for up to 12 steps, towards 0.12 eV/Å. Atoms tagged 0 stayed where the potentials put them, and those tagged 2 moved as one body. The undoped stacks' and crystalline oxides' values were calculated beforehand in the DFT code, with the same PAW files. A threshold shift is the vacuum step of a blank, which is the same stack with a layer of HfO₂, less this stack's.", "check_against_measurements": "This method missed its check: for six elements, differences between mean shifts were 0.32 V off, where 0.25 was allowed and predicting no change gives 0.44. That supports a large change's direction, and not its size. The other quantities are unchecked. No measured shift was compared for Ge. Measured with Ti alone, in other stacks: about +0.25 V for 1 nm of its oxide (Maeng et al., Applied Physics Letters 96, 082905, 2010).", "limits": "There is no silicon channel, gate metal or fixed charge, and the layer was put at the interface by hand. The potentials have no explicit long-range electrostatics. PET-MAD's energies favour large dipoles more than r²SCAN's do, so it probably exaggerates differences between layers. The slab's free faces can set its gap. The melt's height is fixed by an assumed volume for each oxide, which the added thickness mostly repeats.", "note": "This is one small glass. Its step scatters from glass to glass by 0.6 to 1.2 V, depending on the layer, so only the mean of many is a prediction. A state's shares are as the DFT code divides it among the atoms, and another division would give other shares.", "zero_of_the_shifts": "The blank only adds HfO₂ to HfO₂, which should shift nothing, yet its vacuum step lies 0.26 ± 0.05 V from that of the stack with no layer, for an unknown cause. So the zero of these shifts is unsure by about that much, and those from the blank were mostly more negative than the measured ones. This layer's mean shift is negative from the blank and positive from the stack with no layer, so the calculation doesn't show which way it moves a threshold.", "threshold_shift_of_all_cells_V": {"mean": -0.078, "standard_error": 0.054, "cells": 124, "mean_from_the_stack_with_no_layer": 0.187}, "r2SCAN": {"vacuum_step_hafnia_less_silica_eV": -0.336, "slab_gap_eV": 2.313, "highest_filled_state_shares": {"Si": 0.0, "O": 0.95, "Hf": 0.05, "Ti": 0.0, "Ge": 0.0}, "lowest_empty_state_shares": {"Si": 0.02, "O": 0.21, "Hf": 0.0, "Ti": 0.77, "Ge": 0.0}, "threshold_shift_V": -1.172, "largest_force_left_eV_per_angstrom": 0.055, "dopants": {"Ge": {"effective_coordination_number": 3.87, "oxygen_bond_angstrom": 1.738, "share_of_its_oxygens_on_Si": 0.38, "share_of_its_oxygens_on_Hf": 0.38}, "Ti": {"effective_coordination_number": 4.33, "oxygen_bond_angstrom": 1.86, "share_of_its_oxygens_on_Si": 0.42, "share_of_its_oxygens_on_Hf": 0.5}}, "Si_O_Si_bridges": 40, "oxygens_on_one_Si": 16, "O_O_bonds": 0}, "structure_from_the_learned_potentials": {"cell_angstrom": [10.5, 10.5, 29.0], "elements": "Si O O O O O O Si O Si O O Si O Si Si O O O O O O O Si O Si Si Si O Si O O Si O Si O O O Si Si O O O O O O Si Si O O O O O O Si Si O O O O O Si Si O O O O Si O Si O Si O Hf Hf O Hf Hf Hf O O Hf Hf O O Hf Hf O Hf O O O O O O O Hf O Hf Hf O O O Hf O O O O O O Hf O O Hf O O O Hf O O O Hf O O O Hf O Hf O O O O O O O Hf Hf O Hf Hf O O O O O Ti Ti O O Ti Ge O O O O O O Ti Ti O O O O O O Ti O Ge", "tags": "000101010101000101100110101010011100000101101001111000110010110010111110122221212221221211212122211112212211221111111222222112211121212112212111111111111111111111111111", "positions_angstrom": [[4.192, 7.309, 6.263], [10.113, 2.678, 6.939], [5.676, 0.878, 5.141], [4.172, 5.356, 12.375], [7.445, 2.252, 6.646], [2.806, 0.308, 13.606], [2.158, 2.069, 6.417], [5.382, 9.034, 11.685], [2.629, 6.923, 6.035], [10.473, 2.853, 12.732], [1.363, 6.406, 8.363], [2.422, 6.985, 10.76], [7.486, 5.762, 8.597], [6.693, 7.176, 8.484], [5.198, 10.013, 5.96], [9.127, 0.175, 9.607], [8.448, 8.192, 6.396], [8.02, 5.659, 10.134], [2.351, 0.285, 10.994], [10.499, 6.681, 5.996], [5.989, 3.708, 5.273], [2.616, 4.452, 10.592], [1.97, 8.948, 9.102], [3.377, 1.341, 7.213], [0.239, 0.311, 9.32], [1.363, 6.176, 6.736], [1.399, 0.856, 14.411], [5.959, 2.256, 6.023], [5.145, 0.145, 11.77], [1.162, 3.162, 7.099], [6.44, 9.789, 6.981], [2.332, 5.044, 15.46], [1.419, 7.496, 9.563], [10.345, 7.577, 9.968], [8.837, 1.728, 7.244], [5.156, 6.067, 5.903], [8.263, 9.516, 8.799], [6.666, 4.734, 7.643], [5.213, 7.354, 9.101], [0.724, 4.915, 15.068], [4.788, 8.552, 5.357], [6.376, 3.93, 12.916], [4.712, 6.026, 9.898], [4.737, 2.256, 7.123], [8.953, 10.185, 11.17], [1.644, 3.34, 8.654], [6.424, 5.077, 6.049], [7.691, 3.47, 13.759], [8.86, 3.02, 12.69], [4.149, 2.74, 11.952], [0.025, 5.066, 10.377], [8.926, 6.031, 7.914], [8.643, 1.626, 8.851], [3.774, 10.405, 6.629], [4.748, 3.924, 12.939], [9.485, 6.304, 10.595], [4.245, 7.67, 7.86], [7.83, 5.786, 5.548], [5.207, 8.584, 10.152], [1.404, 4.589, 6.412], [9.378, 8.612, 16.906], [1.816, 0.019, 9.483], [8.938, 6.659, 6.403], [8.978, 0.225, 6.631], [9.994, 0.162, 18.482], [2.813, 1.052, 8.71], [9.11, 7.059, 12.003], [1.176, 3.926, 10.14], [0.662, 2.829, 11.243], [3.483, 5.744, 10.941], [6.822, 8.645, 12.272], [8.029, 9.513, 7.189], [7.098, 10.363, 17.336], [9.563, 1.485, 23.432], [4.315, 9.318, 22.332], [0.817, 7.879, 23.856], [6.064, 1.483, 23.433], [0.716, 1.359, 17.275], [9.563, 6.734, 23.431], [4.293, 9.588, 20.262], [2.565, 8.202, 22.039], [7.813, 9.321, 22.335], [2.565, 6.731, 23.428], [4.344, 3.833, 20.158], [0.811, 5.438, 23.798], [0.814, 4.068, 22.33], [0.09, 4.836, 18.494], [7.809, 5.441, 23.805], [2.418, 10.243, 19.778], [0.795, 9.144, 20.144], [7.815, 2.633, 23.859], [7.49, 7.716, 18.937], [6.065, 2.954, 22.043], [4.34, 4.098, 17.092], [7.816, 7.882, 23.859], [4.314, 7.879, 23.857], [7.813, 4.071, 22.333], [2.302, 2.667, 17.628], [0.266, 8.223, 15.353], [6.017, 10.404, 19.382], [1.688, 7.85, 16.749], [2.564, 2.951, 22.038], [4.312, 2.63, 23.857], [5.95, 7.204, 17.693], [7.809, 0.192, 23.807], [9.552, 0.232, 21.848], [1.525, 1.5, 19.747], [0.609, 3.987, 13.725], [0.817, 2.63, 23.856], [2.56, 0.227, 21.846], [2.552, 3.259, 19.542], [2.13, 5.202, 18.395], [4.964, 8.936, 17.999], [6.073, 3.214, 19.16], [4.906, 1.48, 19.058], [4.627, 1.349, 16.116], [0.119, 4.298, 16.461], [0.815, 9.318, 22.331], [9.563, 8.206, 22.044], [6.06, 0.231, 21.847], [0.811, 0.189, 23.8], [4.314, 4.069, 22.33], [2.561, 5.477, 21.846], [8.125, 9.774, 20.105], [6.862, 2.722, 17.323], [6.064, 6.731, 23.432], [6.058, 5.48, 21.845], [7.956, 5.835, 19.612], [7.334, 1.582, 19.692], [9.905, 6.641, 19.254], [4.315, 0.188, 23.803], [0.057, 6.34, 14.871], [6.065, 8.204, 22.044], [9.701, 1.787, 16.088], [9.552, 5.481, 21.846], [8.608, 3.378, 16.483], [9.239, 1.303, 19.936], [9.564, 2.955, 22.044], [2.564, 1.482, 23.43], [9.474, 8.681, 18.964], [4.314, 5.437, 23.802], [8.604, 4.957, 17.929], [7.708, 3.965, 20.256], [0.848, 4.092, 20.214], [6.732, 10.27, 14.878], [8.603, 8.773, 12.401], [3.254, 8.746, 16.978], [0.387, 1.371, 13.285], [4.229, 3.477, 14.392], [7.747, 9.148, 15.851], [3.082, 8.936, 13.779], [1.907, 2.041, 15.363], [4.034, 6.844, 17.044], [2.391, 10.237, 17.77], [0.881, 10.285, 15.484], [6.861, 7.615, 16.021], [9.006, 8.897, 14.23], [3.626, 1.04, 11.988], [3.582, 2.778, 15.973], [6.161, 5.444, 18.703], [8.329, 4.504, 14.826], [3.856, 9.03, 15.318], [1.509, 8.329, 13.691], [9.916, 2.741, 18.502], [7.306, 2.293, 14.834], [6.428, 1.143, 16.069], [4.19, 8.382, 12.58], [3.136, 5.378, 16.989]]}, "structure_after_r2SCAN": {"cell_angstrom": [10.5, 10.5, 29.0], "elements": "Si O O O O O O Si O Si O O Si O Si Si O O O O O O O Si O Si Si Si O Si O O Si O Si O O O Si Si O O O O O O Si Si O O O O O O Si Si O O O O O Si Si O O O O Si O Si O Si O Hf Hf O Hf Hf Hf O O Hf Hf O O Hf Hf O Hf O O O O O O O Hf O Hf Hf O O O Hf O O O O O O Hf O O Hf O O O Hf O O O Hf O O O Hf O Hf O O O O O O O Hf Hf O Hf Hf O O O O O Ti Ti O O Ti Ge O O O O O O Ti Ti O O O O O O Ti O Ge", "tags": "000101010101000101100110101010011100000101101001111000110010110010111110122221212221221211212122211112212211221111111222222112211121212112212111111111111111111111111111", "positions_angstrom": [[4.192, 7.309, 6.263], [10.113, 2.678, 6.939], [5.676, 0.878, 5.141], [4.148, 5.374, 12.371], [7.445, 2.252, 6.646], [2.829, 0.321, 13.523], [2.158, 2.069, 6.417], [5.409, 9.065, 11.627], [2.629, 6.923, 6.035], [10.472, 2.834, 12.65], [1.363, 6.406, 8.363], [2.41, 7.008, 10.752], [7.486, 5.762, 8.597], [6.693, 7.176, 8.484], [5.198, 10.013, 5.96], [9.136, 0.182, 9.596], [8.448, 8.192, 6.396], [8.021, 5.643, 10.126], [2.357, 0.251, 10.979], [10.499, 6.681, 5.996], [5.989, 3.708, 5.273], [2.617, 4.487, 10.559], [1.957, 8.947, 9.071], [3.377, 1.341, 7.213], [0.242, 0.31, 9.284], [1.363, 6.176, 6.736], [1.403, 0.854, 14.31], [5.959, 2.256, 6.023], [5.176, 0.178, 11.724], [1.162, 3.162, 7.099], [6.44, 9.789, 6.981], [2.372, 5.035, 15.317], [1.408, 7.505, 9.556], [10.332, 7.574, 9.956], [8.837, 1.728, 7.244], [5.156, 6.067, 5.903], [8.263, 9.516, 8.799], [6.666, 4.734, 7.643], [5.213, 7.354, 9.101], [0.764, 4.912, 14.941], [4.788, 8.552, 5.357], [6.382, 3.976, 12.795], [4.712, 6.043, 9.908], [4.737, 2.256, 7.123], [8.972, 10.223, 11.156], [1.644, 3.34, 8.654], [6.424, 5.077, 6.049], [7.696, 3.495, 13.628], [8.865, 3.023, 12.566], [4.166, 2.767, 11.843], [0.026, 5.062, 10.375], [8.926, 6.031, 7.914], [8.643, 1.626, 8.851], [3.774, 10.405, 6.629], [4.758, 3.93, 12.865], [9.484, 6.293, 10.594], [4.245, 7.67, 7.86], [7.83, 5.786, 5.548], [5.219, 8.628, 10.09], [1.404, 4.589, 6.412], [9.406, 8.604, 16.773], [1.814, 0.012, 9.475], [8.938, 6.659, 6.403], [8.978, 0.225, 6.631], [10.001, 0.163, 18.353], [2.813, 1.052, 8.71], [9.119, 7.038, 11.998], [1.185, 3.937, 10.124], [0.691, 2.802, 11.177], [3.472, 5.773, 10.943], [6.846, 8.642, 12.194], [8.029, 9.513, 7.189], [7.136, 10.383, 17.188], [9.572, 1.472, 23.268], [4.324, 9.305, 22.167], [0.825, 7.866, 23.691], [6.072, 1.47, 23.268], [0.707, 1.363, 17.156], [9.572, 6.721, 23.267], [4.297, 9.58, 20.098], [2.574, 8.188, 21.874], [7.821, 9.308, 22.17], [2.573, 6.718, 23.264], [4.36, 3.827, 20.006], [0.819, 5.425, 23.634], [0.823, 4.054, 22.165], [0.118, 4.846, 18.366], [7.818, 5.428, 23.64], [2.423, 10.223, 19.629], [0.803, 9.123, 19.981], [7.824, 2.62, 23.694], [7.52, 7.705, 18.76], [6.073, 2.94, 21.879], [4.36, 4.064, 16.978], [7.824, 7.869, 23.695], [4.322, 7.866, 23.693], [7.821, 4.058, 22.168], [2.319, 2.656, 17.483], [0.298, 8.216, 15.243], [6.014, 10.411, 19.253], [1.736, 7.828, 16.601], [2.573, 2.938, 21.873], [4.32, 2.617, 23.693], [5.987, 7.198, 17.531], [7.818, 0.178, 23.643], [9.561, 0.219, 21.683], [1.542, 1.48, 19.562], [0.628, 3.974, 13.609], [0.825, 2.616, 23.692], [2.568, 0.214, 21.682], [2.574, 3.251, 19.399], [2.153, 5.188, 18.244], [5.009, 8.919, 17.853], [6.085, 3.221, 19.006], [4.911, 1.482, 18.899], [4.645, 1.29, 16.0], [0.148, 4.304, 16.327], [0.823, 9.304, 22.166], [9.571, 8.192, 21.879], [6.068, 0.217, 21.683], [0.819, 0.175, 23.636], [4.322, 4.055, 22.166], [2.569, 5.464, 21.681], [8.124, 9.761, 19.952], [6.884, 2.724, 17.172], [6.073, 6.718, 23.267], [6.067, 5.467, 21.681], [7.967, 5.834, 19.459], [7.336, 1.582, 19.545], [9.92, 6.637, 19.116], [4.323, 0.175, 23.638], [0.108, 6.342, 14.724], [6.074, 8.191, 21.879], [9.697, 1.791, 15.955], [9.56, 5.468, 21.682], [8.628, 3.4, 16.348], [9.237, 1.322, 19.792], [9.572, 2.942, 21.879], [2.573, 1.469, 23.266], [9.487, 8.682, 18.83], [4.322, 5.424, 23.637], [8.631, 4.958, 17.782], [7.731, 3.964, 20.09], [0.863, 4.066, 20.059], [6.777, 10.29, 14.728], [8.63, 8.774, 12.341], [3.304, 8.738, 16.85], [0.372, 1.347, 13.193], [4.265, 3.43, 14.302], [7.772, 9.172, 15.729], [3.093, 8.954, 13.67], [1.912, 2.054, 15.232], [4.078, 6.819, 16.892], [2.443, 10.215, 17.622], [0.892, 10.282, 15.382], [6.877, 7.648, 15.855], [9.05, 8.922, 14.123], [3.651, 1.069, 11.924], [3.598, 2.724, 15.885], [6.181, 5.436, 18.541], [8.34, 4.527, 14.688], [3.903, 9.034, 15.186], [1.518, 8.364, 13.558], [9.921, 2.743, 18.352], [7.298, 2.313, 14.678], [6.453, 1.155, 15.927], [4.213, 8.386, 12.489], [3.17, 5.361, 16.846]]}, "run_times": ["melt and quench of 2 cells with the learned potential PET-MAD, 64 runs (168 atoms): 2,078 to 5,121 s each on 4 vCPUs (AMD EPYC, Intel Xeon).", "r²SCAN relaxation, 128 runs (168 atoms): 101 to 669 s each on 16 vCPUs (AMD EPYC, Intel Xeon).", "HSE06 single point, 4 runs (168 atoms): 376 to 597 s each on 16 vCPUs (AMD EPYC)."]}